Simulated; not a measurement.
{"formula": "Tl2TcBr2F4", "space_group": "C2/m", "property": "magnetic ground state among collinear orders", "method": {"name": "r²SCAN+rVV10", "program": "dft", "known_error": "On insulators without a U in our tests, it told rightly whether a magnet has a net moment or is an antiferromagnet in 124 of 135, missed measured ordered moments by 0.4 μB on average, and gave an order to 9 of 22 that really have none. Its competing phases and elements may have used any of our builds. Put on one zero, their energies agreed within 0.13 meV per atom in nine of ten, but about one magnetic run in fifty ended in another state."}, "notes": ["The moments are spins alone, and a site's is that within a sphere whose radius is about 0.4 of its atom's shortest bond. That holds only a third to three quarters of a 4d or 5d ion's spin.", "The values with spin–orbit coupling rest on a further run, with no atom moved and the spins started along c. All the others leave it out.", "Without a U, the gap in r²SCAN+rVV10 of a compound with moments on an open d shell can be several times too narrow."], "caution": "Some of these results are doubtful; see the notes after them.", "values": {"magnetic_order": "antiferromagnetic", "kind_of_order_is_decided_in_this_method": true, "net_moment_μB_per_formula_unit": 0.0, "site_moments_μB": {"Tc": [1.68, -1.68], "F": [0.08, -0.08]}, "with_spin_orbit": {"sizes_of_spin_moments_μB": {"Tc": 1.68}}, "without_it_on_the_same_k_points": {"sizes_of_spin_moments_μB": {"Tc": 1.68}}, "list_of_orders": [{"order": "the ground state's order (spins opposed in all of the Tc–Tc pairs at 5.03 Å, none at 6.35 Å and all at 6.73 Å)", "energy_meV_per_magnetic_atom": -2.4}, {"order": "spins opposed in all of the Tc–Tc pairs at 5.03 Å, all at 6.35 Å and half at 6.73 Å", "energy_meV_per_magnetic_atom": -1.9}, {"order": "spins opposed in none of the Tc–Tc pairs at 5.03 Å, none at 6.35 Å and all at 6.73 Å", "energy_meV_per_magnetic_atom": -1.7}, {"order": "spins opposed in none of the Tc–Tc pairs at 5.03 Å, all at 6.35 Å and half at 6.73 Å", "energy_meV_per_magnetic_atom": -1.5}, {"order": "parallel spins", "energy_meV_per_magnetic_atom": 0}]}, "structure": {"cell": {"a": 11.859, "b": 6.354, "c": 5.029, "beta": 92.55}, "sites": [["Tl", "4i", 0.373, 0, 0.3052], ["Tc", "2a", 0, 0, 0], ["Br", "4i", 0.1892, 0, 0.7882], ["F", "8j", 0.0551, 0.2252, 0.2326]], "relaxed_in": "r²SCAN+rVV10", "starting_structure": "a calculated one from the Alexandria database"}, "ground_state": {"method": "r²SCAN+rVV10", "program": "dft", "energy_above_hull_meV_per_atom": 46}, "notes_on_the_results": {"notes": ["By their coarse meshes of k-points, the list's energies can be several meV off.", "Spins are opposed in all of the Tc–Tc pairs at 5.03 Å and in none at 6.35 Å.", "This is the lowest state found from 11 collinear starts. The list's distances and energies, per Tc, are from rougher runs with fewer k-points, on the structure relaxed from parallel spins. With the two compared states relaxed and with the full k-points, this state lies 2.4 meV per Tc below parallel spins. The list leaves out further states, from −0.1 up."]}}